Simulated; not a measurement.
{"formula": "InGaSb2", "space_group": "I-42d", "property": "surface energy and band edges", "of": {"face": "(1 0 1)", "termination": "half a plane of Sb, with In at 0.71 Å beneath it as cut"}, "method": {"name": "r²SCAN+rVV10 on a slab, with HSE06 for the band edges that are marked so", "program": "dft", "known_error": "In our tests on ten faces, ionisation energies were on average 0.4 eV off in HSE06 and 0.8 in r²SCAN, and up to 1.1 and 1.7 too low (MgO), and seven faces' affinities 0.3 and 0.4 eV off on average, and up to 0.9 and 1.2; the surface energy is untested."}, "notes": ["The cut leaves half of one plane on each side, and a face that ends in a whole plane can have very different values.", "The cut breaks 6.7 In–Sb (2.82 Å) and 2.2 Ga–Sb (2.65 Å) bonds per nm², for the two new faces together.", "The slab is bare and stoichiometric. A learned potential (PET-OMat) chose its cut and starting positions, from which r²SCAN+rVV10 relaxed it, with its middle held. A reconstruction may have been missed.", "The remaining notes are on the crystal's structure and ground state.", "The ground state's two gaps alone don't show whether spin–orbit coupling has inverted the bands.", "With spin–orbit coupling a gap in r²SCAN+rVV10 is usually too narrow, unless the bands are inverted, so it needn't be nearer the real one than the gap without."], "caution": "Some of these results are doubtful; see the notes after them.", "structure": {"cell": {"a": 6.322, "c": 12.56}, "sites": [["In", "4a", 0, 0, 0], ["Ga", "4b", 0, 0, 0.5], ["Sb", "8d", 0.2729, 0.25, 0.125]], "relaxed_in": "r²SCAN+rVV10", "starting_structure": "a calculated one from the Alexandria database", "slab": {"atoms": 64, "thickness_A": 22.6, "surface_cell": {"a": 6.32, "b": 14.06, "gamma": 90.0}}}, "values": {"surface_energy_J_per_m2": 0.72, "ionisation_energy_eV": 4.51, "electron_affinity_eV": 4.23, "ionisation_energy_hse06_eV": 4.61, "electron_affinity_hse06_eV": 4.03, "gap_at_face_eV": 0.28, "tensile_surface_stress_averaged_over_directions_N_per_m": 1.2, "outer_atoms_move_out_from_slab_middle_A": {"Sb": -0.24}}, "ground_state": {"method": "r²SCAN+rVV10", "program": "dft", "energy_above_hull_meV_per_atom": 5, "magnetic_order": "none"}, "notes_on_the_results": {"notes": ["Relaxing forms new Sb–Sb bonds of 2.96 Å.", "It moves In atoms by up to 1.6 Å, so the values are of a face that has rearranged, and may no longer end as it was cut.", "The values leave out spin–orbit coupling, which takes the crystal's gap from 0.28 to 0.06 eV, and can move both band edges. If it inverts the bands, the real face may have states that cross the gap.", "Another cut of this face gives 0.75 J/m².", "The remaining notes are on the crystal's structure and ground state.", "In r²SCAN+rVV10, a gap as narrow as this crystal's is often half the real one, or less."]}, "run_times": {"this_property": ["The learned potential PET-OMat, first guess at the structure, which DFT may not use (8 atoms): 7 s on 4 vCPUs (Intel Xeon).", "The learned potential PET-OMat, screening and relaxations of candidate slabs, 3 runs (at most 128 atoms): from 64 s (1 face) to 4.8 min (13 faces) on 16 vCPUs, summing to 7.2 min.", "r²SCAN+rVV10 relaxation in a fixed cell, 8 runs (cell with vacuum): from 27 s (32 atoms, 8 k-points, 4 steps) to 2.5 min (64 atoms, 8 k-points, 7 steps) on 16 vCPUs (AMD EPYC), summing to 11 min.", "r²SCAN+rVV10 single point, 17 runs: from 14 s (24 atoms, 9 k-points, cell with vacuum) to 2.1 min (48 atoms, 49 k-points, cell with vacuum) on 16 vCPUs (AMD EPYC), summing to 13 min.", "r²SCAN+rVV10 single point, 2 runs: 11 s (8 atoms, 128 k-points) and 42 s (16 atoms, 60 k-points) on 4 vCPUs (AMD EPYC).", "r²SCAN+rVV10 single point with band energies, 4 runs (cell with vacuum): from 89 s (40 atoms, 16 k-points, bands at 20 k-points) to 2.9 min (64 atoms, 10 k-points, bands at 14 k-points) on 16 vCPUs (AMD EPYC), summing to 8.8 min.", "r²SCAN+rVV10 single point with band energies (8 atoms, 75 k-points, bands at 1 k-point): 9 s on 4 vCPUs (AMD EPYC).", "HSE06 single point with band energies, 2 runs (8 atoms, 75 k-points): 27 s (bands at 1 k-point) and 82 s (bands at 3 k-points) on 16 vCPUs (AMD EPYC).", "HSE06 single point, 2 runs (cell with vacuum): 10 min (24 atoms, 9 k-points) and 28 min (32 atoms, 6 k-points) on 16 vCPUs (AMD EPYC).", "HSE06 single point, 2 runs (48 atoms, 6 k-points, cell with vacuum): 2.5 to 2.7 h each on 32 vCPUs (AMD EPYC).", "Together these used 188 vCPU-hours.", "These runs were for 5 cuts of its faces together."]}}